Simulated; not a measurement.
{"title": "Selective deposition: a molecule's loss from a full layer of AcOH [acetic acid] on amorphous Al₂O₃ with 7.2 OH per nm², by H₂O [water]", "notation": "A star marks what is bound to the surface. Where an atom or a bond is called the face's, it may be the layer's.", "scope": "Only a few sorts of loss were searched, and “the by-product” is whatever leaves the layer. No other isomer of what leaves was searched.", "series": [{"series": "Selective deposition: a molecule's loss from a layer of AcOH [acetic acid] on each surface, by H₂O [water]", "what_changes": "the surface"}, {"series": "Selective deposition: a molecule's loss from a layer of each inhibitor on amorphous Al₂O₃ with 7.2 OH per nm², by H₂O [water]", "what_changes": "the inhibitor"}, {"series": "Selective deposition: a molecule's loss from a layer of AcOH [acetic acid] on amorphous Al₂O₃ with 7.2 OH per nm², by each co-reactant", "what_changes": "the co-reactant"}], "method": {"slab": "The slab was cut from a glass that the learned potential PET-MAD-S 1.6 quenched from the melt, and that r²SCAN+rVV10 relaxed to zero stress. Its lower part is held, and carries three split water molecules. That potential placed the water, and annealed the slab, and r²SCAN+rVV10 then chose among several forms. It carries a layer of C₂H₃O₂ from AcOH, held by O–Al bonds, in place of some of the face's OH (AcOH + OH* → C₂H₃O₂* + H₂O), with 6 in the cell, or 5.4 per nm². Learned potentials proposed that packing, and it's full by our own criterion. For each sort of loss up to three molecules were tried, from the half that the potential finds better held (or the nearest pairs, for a disulfide), and the easiest is given. A weaker one may go sooner, and the last ones later. For this record DFT relaxed all but the 52 held atoms of the slab's 141 (Al₃₆C₁₂H₂₆O₆₇), in a periodic cell of 10.36 by 10.70 Å at 90° (1.11 nm²) that is 30 Å high.", "dft": "Plane-wave PAW DFT, with a cutoff of 540 eV (around which the plane waves fade out), the Γ point alone, Gaussian smearing of 0.01 eV and a dipole correction. Each gas is one molecule in a box, at the same cutoff. Structures were converged on r²SCAN+rVV10's own forces, to 0.03 eV/Å unless a doubt says otherwise, by our optimiser, in which a learned potential only chooses the next point. Each energy is then a single point with a search for lower electronic states, magnetic ones included. The values in HSE06-D3(BJ), optB88-vdW, rev-vdW-DF2 and ωB97M-V are such single points on r²SCAN+rVV10's structures, and not those methods' own minima or saddles.", "search_for_poses": "The bound state is the lowest unreacted one that the searches for reactions met, so only places near the reacting sites were tried.", "search_for_reactions": "The sorts of reaction were chosen by rule, from the molecule's groups and the face's sites. Each was searched with the potential PET-MAD (PET-MAD-S 1.6, learned from r²SCAN without spin), with D3(BJ) added, from many docked starts at a few sites of each kind, by climbing from half-made bonds and by driving them. DFT followed the likeliest paths of the likeliest sorts, going by their tops and by how firmly their products are held. A product is its own path's, and a lower one may lie at another site. A saddle has a negative curvature in DFT, and was followed down on both sides. No barrier was searched for between the gas, the bound state and a path's own start. A lower path, or another reaction altogether, may exist.", "warnings": "The optimiser's points go through the program's interface for dynamics, which can warn of a trajectory's energy whenever the search jumps to an unrelated structure. A real change of electronic state at a given structure shows against its single point, and is then listed as a doubt.", "states": "All of these are r²SCAN+rVV10's, unless a key names another method. An atom's number is its place in the cell, and a bonded neighbour is any atom within about 1.3 times the sum of the covalent radii, which at a saddle can be a mere contact. Energies count from the surface before the step, with any arriving gas far away. An imaginary wavenumber is from DFT's curvature along a direction that the optimiser's model gave, so its size is a lower limit. A slab's gap and edges are those of the whole thin slab at its k-points, surface states and underside included, so they aren't the material's own. Where a molecule has no bound empty level, its LUMO is a state of its box. The dipole is the whole cell's, and is positive where its positive end is on top. Positions are those of the molecule and the atoms that hold it, with the vacuum along +z."}, "known_errors": ["This method's transition states missed our check against measurements: r²SCAN+rVV10 put 18 of 19, mostly of small molecules on silicon and metals, lower against the gas than experiments do, and was off by 0.38 eV on average (76% of their mean size, or 3.7 decades in a rate at 250 °C), and rev-vdW-DF2 by 0.30 eV (59%). A second check judged r²SCAN+rVV10's mean errors by pass marks that we fixed beforehand. Its measurements are mostly of small molecules, and its desorptions mostly of weakly bound ones, near 200 K. The 55 free-energy barriers to desorption from metals were 22% off, mostly too high, which passes, but is no better than guessing one value for all (rev-vdW-DF2 was 30% off, mostly too low, and misses). Without Au and Ag r²SCAN+rVV10's error is 32%, which would miss. The 31 on bare oxides and graphite were 18% off, which passes (rev-vdW-DF2 was 29% off, and misses). The 20 prefactors of desorption were 1.5 decades off, mostly too high, which only just passes, but is no better than guessing one value for all. The 16 free-energy barriers to a first reaction on metals were 26% off, mostly too low, which misses (rev-vdW-DF2 was 26% off, mostly too low, and misses). The 14 free-energy barriers to a layer's decomposition on metals were 51% off, mostly too high, which misses, and is no better than guessing one value for all (rev-vdW-DF2 was 50% off, and misses). The worst was four times too high, in a perfect layer that left its fragments no free site, and 3 more layers gave no value. The 10 chances that a precursor reacts at a collision were 4.2 decades off, too high in 8, which misses, and is no better than guessing one value for all (rev-vdW-DF2 was 4.0 decades off, too high in 8, and misses). About half of those references are our estimates from the dose that saturates a face, whereas the calculation is for its best site. The 12 chances that H₂ or CH₄ reacts at a collision with a metal were 1.6 decades off, too high in 12, which passes (rev-vdW-DF2 was 1.0 decades off, too high in 10, and passes). The 43 full layers' densities were 27% off, which misses. On metals the outcome was right for 42 of 43 molecules that react on heating, and 18 of 27 that leave whole, which misses. Another 5 of its slowest cases hadn't ended. No rate was checked for a precursor of Mo, Ru or Hf, on a native oxide, or for any precursor on a layer.", "Outside the rates, energies are electronic ones, extrapolated to no smearing, with no zero-point, thermal or entropy terms and no spin–orbit coupling. They hold for this slab and coverage, and the slab's size wasn't varied for this case.", "The layer is one small, perfect patch, and its neighbours' rearranging adds noise to every energy. A molecule beside a gap, a step or an earlier loss may go much sooner. One that has made further bonds to the face or to its neighbours, which this layer leaves out, may go much later.", "These are calculated steps on ideal slabs, and no forecast of whether or where a film grows, even where the methods agree. A rule that we built on such steps called 22 of 50 published cases of selective deposition rightly (44%), where always saying “no selectivity” gets 25.", "The Al₂O₃ slab isn't in its lowest form. The values here count from the slab as it was prepared, unless they say otherwise."], "doubts": ["This is one patch of 1.1 nm² of one glass, whose sites differ from each other and from other patches'.", "Some of these results are doubtful; see the notes after them."], "reactions": [{"sort": "the group's replacement by the co-reactant", "equation": "C₂H₃O₂* + H₂O → AcOH + OH*", "reacting_bonds": {"where_the_path's_search_began": "at an Al atom bonded to four O, for the third molecule that was tried", "bonds_to_form": ["H143–O116", "O142–Al87"], "bonds_to_break": ["O142–H143"], "bonds_free_to_break_or_stay": ["O116–Al87"]}, "outcome": "One saddle was found on the path.", "doubts": ["Some of these results are doubtful; see the notes after them."], "values": [{"quantity": "barrier, from the bound molecule to the highest saddle"}, {"quantity": "energy of the highest saddle, from the reactants apart", "eV": {"r²SCAN+rVV10": 0.26, "HSE06-D3(BJ)": 0.42, "optB88-vdW": 0.39, "rev-vdW-DF2": 0.44, "ωB97M-V": 0.31}, "agreement": "The slab's 5 methods with dispersion agree on the sign, and span 0.18 eV, or 69% of r²SCAN+rVV10's value."}, {"quantity": "reaction energy with all the products on the surface, from the reactants apart", "eV": {"r²SCAN+rVV10": -0.13, "HSE06-D3(BJ)": 0.02, "optB88-vdW": -0.02, "rev-vdW-DF2": 0.03, "ωB97M-V": -0.02}, "agreement": "The slab's 5 methods with dispersion lie on both sides of zero, and span 0.16 eV, or 123% of r²SCAN+rVV10's value."}, {"quantity": "reaction energy with the by-product in the gas, from the reactants apart", "eV": {"r²SCAN+rVV10": 0.37, "HSE06-D3(BJ)": 0.38, "optB88-vdW": 0.41, "rev-vdW-DF2": 0.3, "ωB97M-V": 0.43}, "agreement": "The slab's 5 methods with dispersion agree on the sign, and span 0.13 eV, or 35% of r²SCAN+rVV10's value."}, {"quantity": "desorption energy of the by-product, which includes the surface's relaxation afterwards, with no barrier searched for"}], "states": [{"state": "the path's start", "is": "a minimum", "energy_eV": -0.1, "lengths_Å": {"H143–O116": 2.7, "O142–Al87": 1.92, "O142–H143": 1.0, "O116–Al87": 2.0}, "other_bonds_since_the_reactants": "Al73–O117 formed, and Al63–O77 parted"}, {"state": "the saddle", "is": "a saddle", "energy_eV": 0.26, "lengths_Å": {"H143–O116": 1.94, "O142–Al87": 1.84, "O142–H143": 0.97, "O116–Al87": 2.46}, "angles_deg": {"O142–H143–O116": 114, "Al87–O116–H143": 65, "H143–O142–Al87": 113, "O116–Al87–O142": 69}, "imaginary_wavenumber_per_cm": 96, "bonded_neighbours_Å": {"Al87": "O88 1.73, O71 1.75, O81 1.76, O142 1.84", "O116": "C115 1.26", "O142": "H143 0.97, H144 0.98, Al87 1.84", "H143": "O142 0.97"}, "bader_charges_e": {"Al87": 2.6, "O116": -1.32, "O142": -1.35, "H143": 0.66}, "gap_eV": {"r²SCAN+rVV10": 4.2, "HSE06-D3(BJ)": 5.49}, "dipole_e_Å": 0.59, "other_bonds_since_the_reactants": "Al73–O117 formed"}, {"state": "the path's end", "is": "a minimum", "energy_eV": -0.13, "lengths_Å": {"H143–O116": 1.08, "O142–Al87": 1.79, "O142–H143": 1.37, "O116–Al87": 3.01}, "bonded_neighbours_Å": {"Al87": "O88 1.71, O71 1.77, O81 1.78, O142 1.79", "O116": "H143 1.08, C115 1.29", "O142": "H144 0.96, Al87 1.79", "H143": "O116 1.08"}, "bader_charges_e": {"Al87": 2.58, "O116": -1.26, "O142": -1.39, "H143": 0.65}, "gap_eV": {"r²SCAN+rVV10": 4.48, "HSE06-D3(BJ)": 5.71}, "dipole_e_Å": 0.54, "other_bonds_since_the_reactants": "Al73–O117 formed"}, {"state": "the surface after the step", "is": "a minimum", "lengths_Å": {"O142–Al87": 1.72}, "bonded_neighbours_Å": {"Al87": "O142 1.72, O88 1.73, O71 1.80, O81 1.81", "O142": "H144 0.96, Al87 1.72"}, "bader_charges_e": {"Al87": 2.58, "O142": -1.45}, "gap_eV": {"r²SCAN+rVV10": 4.53, "HSE06-D3(BJ)": 5.76}, "band_edges_from_the_vacuum_eV": {"r²SCAN+rVV10": {"highest_filled": -6.11, "lowest_empty": -1.58}, "HSE06-D3(BJ)": {"highest_filled": -7.0, "lowest_empty": -1.24}}, "dipole_e_Å": 0.13}, {"state": "the leaving gas", "is": "a molecule of C₂H₄O₂", "lengths_Å": {"H143–O116": 0.97}, "bonded_neighbours_Å": {"O116": "H143 0.97, C115 1.36", "H143": "O116 0.97"}, "bader_charges_e": {"O116": -1.15, "H143": 0.59}, "homo_lumo_gap_eV": {"r²SCAN+rVV10": 6.05, "HSE06-D3(BJ)": 7.24}}], "positions_Å": {"the saddle": "O71 8.23 6.79 15.72; Al73 3.71 8.34 14.95; O81 6.06 4.82 14.91; Al87 7.48 5.21 15.88; O88 8.66 4.03 15.45; C114 4.99 7.50 19.00; C115 4.97 7.31 17.49; O116 5.61 6.32 17.03; O117 4.29 8.13 16.83; H118 4.54 8.44 19.29; H119 6.02 7.45 19.36; H120 4.43 6.68 19.46; O142 7.55 4.92 17.69; H143 6.80 5.30 18.17; H144 7.97 4.09 18.01", "the surface after the step": "O71 8.33 6.72 15.79; O81 6.10 4.87 14.96; Al87 7.52 5.14 16.04; O88 8.69 4.00 15.49; O142 6.90 5.13 17.65; H144 7.23 5.80 18.24"}, "notes_on_the_results": {"doubts": ["Its top has no imaginary vibration among the atoms that were moved, so it's very flat, or needs more of the face to move.", "The path's start lies 0.48 eV above the adsorbed complex. No path up to it was converged, so a higher saddle may lie there.", "By the path's start, Al63–O77 parted too. The energies include that."]}}], "rates": {"about": "Rates are by transition-state theory, from each named method's energies on r²SCAN+rVV10's structures, with a value for each temperature. The spread is the range of the methods' logarithms. rev-vdW-DF2 and optB88-vdW are close kin, so their agreement shows little. Gases are ideal, with their translation, rigid rotation, symmetry number and spin. Calculated vibrations are r²SCAN+rVV10's harmonic ones, of the whole molecule and of the surface's light atoms that it engages. A small imaginary one counts as real, and any under 50 cm⁻¹ is raised to that. Every site is taken to cover 0.2 nm², to match the calculated one, to ignore its neighbours and to trap each molecule that strikes it while it's empty. Desorption follows from that by detailed balance. “At once” marks a constant over kT/h, about 10¹³ s⁻¹, where this theory fails and no spread is given. A reaction's rate is how fast an unreacted site is converted for good, if that were its only reaction. A layer's group that leaves as a molecule counts as lost only once it's in the gas. The rate includes the wait for a molecule, so it can't exceed the collisions, and methods that all reach that limit may still differ on the barrier. Tunnelling, other conformers and a weakly bound molecule's free gliding are left out, so the spread isn't the whole error. These are single steps on an ideal face, and not rates of growth. Where a top has no imaginary vibration, its softest one is taken as the reaction's.", "celsius": [150, 250, 350, 450], "gas_pressure_Pa": 10, "log10_collisions_with_a_site_per_second": [4.8, 4.7, 4.7, 4.7], "the_whole_molecule": {"vibrations": "calculated", "entropy_of_adsorption_J_per_mol_K_at_250_C_and_1_bar": -154, "desorption": {"log10_prefactor_per_second_at_250_C": 16.6, "arrhenius_activation_energy_eV_at_250_C": {"r²SCAN+rVV10": 0.47, "optB88-vdW": 0.4, "ωB97M-V": 0.46}, "log10_rate_constant_per_second": {"r²SCAN+rVV10": [11.0, 12.1, 12.8, "at once"], "rev-vdW-DF2": [12.7, "at once", "at once", "at once"], "optB88-vdW": [11.8, 12.7, "at once", "at once"], "HSE06-D3(BJ)": [12.4, "at once", "at once", "at once"], "ωB97M-V": [11.1, 12.2, 12.9, "at once"], "spread": [1.7, null, null, null]}}, "log10_share_of_sites_taken_if_it_did_not_react": {"r²SCAN+rVV10": [-6.2, -7.3, -8.1, -8.6], "rev-vdW-DF2": [-7.9, -8.7, -9.3, -9.6], "optB88-vdW": [-7.0, -8.0, -8.6, -9.1], "HSE06-D3(BJ)": [-7.6, -8.5, -9.0, -9.4], "ωB97M-V": [-6.3, -7.4, -8.2, -8.7], "spread": [1.7, 1.4, 1.2, 1.0]}}, "reactions": [{"equation": "C₂H₃O₂* + H₂O → AcOH + OH*", "vibrations": "calculated", "over_its_transition_state_from_the_bound_molecule": {"log10_prefactor_per_second_at_250_C": 11.9, "arrhenius_activation_energy_eV_at_250_C": {"r²SCAN+rVV10": 0.83, "rev-vdW-DF2": 0.86, "optB88-vdW": 0.88, "HSE06-D3(BJ)": 0.87, "ωB97M-V": 0.86}, "log10_rate_constant_per_second": {"r²SCAN+rVV10": [2.0, 3.9, 5.2, 6.1], "rev-vdW-DF2": [1.6, 3.6, 4.9, 5.9], "optB88-vdW": [1.3, 3.3, 4.7, 5.7], "HSE06-D3(BJ)": [1.5, 3.5, 4.8, 5.8], "ωB97M-V": [1.6, 3.5, 4.9, 5.8], "spread": [0.7, 0.6, 0.5, 0.4]}}, "log10_reverse_rate_constant_per_second": {"r²SCAN+rVV10": [8.0, 9.0, 9.7, 10.2], "rev-vdW-DF2": [7.8, 8.8, 9.5, 10.0], "optB88-vdW": [7.8, 8.9, 9.6, 10.1], "HSE06-D3(BJ)": [8.0, 8.9, 9.6, 10.1], "ωB97M-V": [8.7, 9.6, 10.1, 10.6], "spread": [0.9, 0.8, 0.6, 0.6]}, "desorption_of_its_by_product": "at once", "log10_chance_that_a_colliding_molecule_reacts_before_it_leaves": {"r²SCAN+rVV10": [-9.0, -8.2, -7.6, -7.2], "rev-vdW-DF2": [-11.1, -9.9, -9.0, -8.4], "optB88-vdW": [-10.5, -9.4, -8.6, -8.0], "HSE06-D3(BJ)": [-10.9, -9.7, -8.9, -8.3], "ωB97M-V": [-9.6, -8.7, -8.0, -7.5], "spread": [2.1, 1.7, 1.4, 1.2]}, "log10_rate_per_site_per_second": {"r²SCAN+rVV10": [-4.2, -3.4, -2.9, -2.5], "rev-vdW-DF2": [-6.3, -5.2, -4.3, -3.7], "optB88-vdW": [-5.7, -4.6, -3.9, -3.4], "HSE06-D3(BJ)": [-6.1, -5.0, -4.2, -3.6], "ωB97M-V": [-4.8, -3.9, -3.3, -2.9], "spread": [2.1, 1.8, 1.4, 1.2]}}]}, "notes_on_the_results": {"doubts": ["The layer is crowded, in that its weakest molecule gains 1.1 eV less than a lone one in r²SCAN+rVV10. Any one molecule's loss can relieve that, so a fast loss may only thin the layer."]}, "run_times": ["r²SCAN+rVV10 relaxation, with the learned potential PET-MAD choosing the steps, 5 runs (136 to 144 atoms): 40 to 109 s each on 16 vCPUs (AMD EPYC, Intel Xeon).", "r²SCAN+rVV10 single point, with a search for lower electronic states, 8 runs (136 to 144 atoms): 44 to 158 s each on 16 vCPUs (AMD EPYC, Intel Xeon).", "r²SCAN+rVV10 relaxation of a molecule in the DFT code, with the learned potential PET-MAD choosing the steps, 2 runs (3 to 8 atoms): 14 to 65 s each on 8 vCPUs (AMD EPYC, Intel Xeon).", "r²SCAN+rVV10 single point of a molecule in the DFT code, with a search for lower electronic states, 2 runs (3 to 8 atoms): 15 to 59 s each on 8 vCPUs (AMD EPYC, Intel Xeon).", "search for the step's paths with the learned potential PET-MAD and D3(BJ) (144 atoms): 4,503 s on 32 vCPUs (Intel Xeon).", "r²SCAN+rVV10 search for saddles and their ends in the DFT code, with the learned potential PET-MAD choosing the steps (144 atoms): 591 s on 16 vCPUs (Intel Xeon).", "anneals by molecular dynamics, and relaxations with a learned potential, and not DFT (136 atoms): 62 s on one shared H100.", "rev-vdW-DF2 single point of a molecule in the DFT code, with a search for lower electronic states, 2 runs (3 to 8 atoms): 9 to 53 s each on 8 vCPUs (AMD EPYC, Intel Xeon).", "optB88-vdW single point of a molecule in the DFT code, with a search for lower electronic states, 2 runs (3 to 8 atoms): 16 to 56 s each on 8 vCPUs (AMD EPYC, Intel Xeon).", "HSE06-D3(BJ) single point of a molecule in the DFT code, with a search for lower electronic states, 2 runs (3 to 8 atoms): 10 to 62 s each on 8 vCPUs (AMD EPYC, Intel Xeon).", "ωB97M-V single point of a molecule in the DFT code, with a search for lower electronic states, 2 runs (3 to 8 atoms): 44 to 185 s each on 8 vCPUs (AMD EPYC, Intel Xeon).", "rev-vdW-DF2 single point, with a search for lower electronic states (141 atoms): 59 s on 16 vCPUs (Intel Xeon).", "optB88-vdW single point, with a search for lower electronic states (141 atoms): 37 s on 16 vCPUs (AMD EPYC).", "HSE06-D3(BJ) single point, with a search for lower electronic states (141 atoms): 191 s on 16 vCPUs (AMD EPYC).", "ωB97M-V single point, with a search for lower electronic states (141 atoms): 527 s on 16 vCPUs (AMD EPYC).", "rev-vdW-DF2 single points on 4 structures in the DFT code, with a search for lower electronic states (144 atoms): 191 s on 16 vCPUs (AMD EPYC).", "optB88-vdW single points on 4 structures in the DFT code, with a search for lower electronic states (144 atoms): 352 s on 16 vCPUs (Intel Xeon).", "HSE06-D3(BJ) single points on 4 structures in the DFT code, with a search for lower electronic states (144 atoms): 1,582 s on 16 vCPUs (Intel Xeon).", "ωB97M-V single points on 4 structures in the DFT code, with a search for lower electronic states (144 atoms): 4,800 s on 16 vCPUs (Intel Xeon).", "r²SCAN+rVV10 force constants by finite differences in the DFT code, 8 runs (136 to 144 atoms): 90 to 662 s each on 16 vCPUs (AMD EPYC, Intel Xeon).", "r²SCAN+rVV10 force constants by finite differences in the DFT code, 2 runs (3 to 8 atoms): 57 to 223 s each on 8 vCPUs (AMD EPYC, Intel Xeon)."]}